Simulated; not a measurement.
{"material": "amorphous Ta₆₇Zr₃₃ oxide", "family": "amorphous high-κ oxides", "design": {"base": "Ta", "second": "Zr", "second_percent": 33, "third": null, "third_percent": 0, "fourth": null, "fourth_percent": 0, "nitrogen": 0}, "nominal_atomic_percent": {"O": 70.01, "Ta": 20.09, "Zr": 9.9}, "method": "One cell of this glass, which learned potentials quenched from the melt and DFT then relaxed. One cell's values scatter about the glass's. Springs kept the hot anions from pairing. So fast a quench leaves more disorder than a real glass has, and the composition may really crystallise or unmix. VASP then calculated the cells in r²SCAN+rVV10 at one k-point, without spin. A cell counts as relaxed if no force is over 0.15 eV/Å. A learned potential proposes how the ions follow a strain or a field, and directions in which it slides are pinned. That can leave one cell's modulus a fifth too high. The moduli are Voigt's averages, an upper bound. Neighbours are counted within 1.32 times the cation's usual distance to its three nearest anions, and their means are over the cations. The mean bond length averages each kind of bond's median. The formation energy is from the elements' crystals and molecules, whose runs had their own cutoff and k-meshes, with no correction. The electrons' responses are plain r²SCAN's. The spectrum is of independent electrons on a finer mesh, with the empty bands raised by HSE06's shift. Tauc's line is fitted where α is 30,000 to 200,000 per cm, and no gap is given where it ends well below the cells' lowest transitions. The index is at 633 nm, from ε∞ in a finite field, with that spectrum's dispersion.", "check_against_measurements": {"summary": "Against measurements on dense films and bulk glasses of oxides and oxynitrides, this method's mean error, and its root-mean-square error in a change, were: density 1% low and 5% (45 cases); Young's modulus 18% low and 21% (29 cases); index 1% high and 3% (34 cases); dielectric constant κ 3% low and 37% (76 cases); Tauc gap 13% low and 23% (31 cases, and 1 with no value). Over amorphous materials of all sorts, they were 1% high and 2% for 50 bond lengths, and 1% high and 13% for 53 coordination numbers. No formation energy or thermal conductivity was compared.", "properties": {"density": {"bar": "met", "least_change_taken_as_resolved": "12%"}, "Young's modulus": {"bar": "missed, with an error in a change of 21% (23% among films), against a bar of 11% and 64% for predicting no change", "least_change_taken_as_resolved": "26%"}, "refractive index": {"bar": "missed, with an error in a change of 4.1% among films, against a bar of 3.5% and 19% for predicting no change", "least_change_taken_as_resolved": "7%"}, "dielectric constant κ": {"bar": "missed, with an error in a change of 37% (45% among films), against a bar of 15% and 90% for predicting no change", "least_change_taken_as_resolved": "57%"}, "Tauc gap": {"bar": "missed, with an error in a change of 23%, against a bar of 9% and 39% for predicting no change", "least_change_taken_as_resolved": "26%"}, "mean bond length": {"bar": "missed, with an error in a change of 2.7% among films, against a bar of 2% and 22% for predicting no change", "least_change_taken_as_resolved": "4%"}, "mean coordination number": {"bar": "missed, with an error in a change of 13% (15% among films), against a bar of 10% and 69% for predicting no change", "least_change_taken_as_resolved": "17%"}}}, "known_limit": "In the comparison with measurements, five of nine films with much La or Zr had a calculated κ of 1.6 to 1.8 times the measured one, though two of LaLuO₃ had a third too little. So a rise in κ that comes from adding either may not be real.", "atoms_in_the_cell": {"O": 70, "Ta": 20, "Zr": 10}, "density_g_per_cm3": 7.178, "youngs_modulus_gpa": 95.584, "mean_coordination": 5.967, "mean_bond_length_angstrom": 2.02, "formation_energy_ev_per_atom": -3.211, "static_dielectric_constant": 19.163, "refractive_index": 2.154, "tauc_gap_ev": 4.803, "bulk_modulus_gpa": 82.692, "shear_modulus_gpa": 36.556, "electronic_dielectric_constant": 4.459, "hse06_gap_between_levels_at_gamma_ev": 4.905, "failures": [], "structure_from_the_learned_potential": {"cubic_cell_side_angstrom": 10.986, "positions_angstrom": {"O": [[3.449, 8.028, 8.734], [3.994, 9.821, 1.454], [8.499, 1.764, 4.274], [3.835, 1.751, 1.522], [5.216, 3.041, 10.332], [8.136, 4.528, 3.586], [7.245, 3.032, 8.068], [6.247, 1.571, 2.639], [8.492, 5.542, 1.241], [4.108, 7.184, 2.829], [2.627, 2.064, 3.779], [6.337, 6.405, 4.468], [9.198, 7.154, 3.517], [1.612, 6.276, 7.955], [0.331, 0.259, 8.576], [8.53, 10.072, 8.572], [7.096, 7.57, 2.269], [10.974, 4.426, 4.289], [0.372, 4.757, 10.023], [8.248, 4.867, 9.94], [2.694, 4.64, 4.016], [5.114, 6.118, 9.271], [8.425, 10.318, 3.992], [10.762, 6.878, 0.407], [5.811, 5.592, 0.669], [10.253, 4.261, 7.596], [10.167, 6.928, 6.148], [3.363, 10.446, 4.674], [2.334, 1.106, 6.31], [2.251, 6.621, 10.65], [3.189, 0.709, 9.741], [8.355, 8.064, 10.905], [5.687, 10.203, 6.635], [0.37, 10.21, 4.977], [5.816, 9.339, 3.585], [3.412, 10.316, 7.625], [8.354, 2.62, 1.318], [9.575, 9.453, 6.407], [9.597, 10.68, 10.638], [9.96, 0.708, 2.221], [7.579, 7.935, 6.082], [7.619, 1.008, 9.792], [9.679, 2.627, 9.8], [7.418, 10.538, 1.397], [5.09, 5.077, 6.881], [4.583, 1.709, 7.542], [1.229, 9.445, 10.818], [5.838, 8.384, 0.174], [1.598, 2.598, 8.657], [10.833, 4.133, 1.403], [3.233, 6.512, 5.826], [0.987, 1.066, 0.4], [1.426, 7.823, 4.591], [2.745, 4.323, 0.866], [1.574, 10.673, 2.453], [1.194, 8.778, 7.526], [0.322, 1.7, 4.743], [1.702, 3.921, 6.458], [10.166, 9.016, 1.901], [7.671, 6.324, 8.111], [5.199, 4.131, 2.898], [6.809, 8.444, 8.839], [7.986, 4.946, 6.189], [5.542, 10.586, 9.445], [5.182, 7.59, 7.042], [9.252, 1.25, 7.153], [3.158, 4.646, 8.781], [1.442, 6.31, 2.502], [4.975, 1.74, 4.882], [10.097, 7.773, 8.773]], "Ta": [[0.29, 8.453, 5.994], [4.662, 2.388, 3.085], [6.423, 6.225, 6.328], [8.439, 4.418, 8.067], [4.922, 9.235, 8.18], [9.309, 7.428, 1.437], [9.468, 0.897, 8.993], [8.645, 8.355, 7.784], [1.439, 3.38, 4.764], [1.774, 0.295, 4.19], [9.324, 3.848, 0.376], [4.342, 0.475, 6.109], [2.704, 6.539, 3.977], [3.651, 6.29, 7.729], [2.065, 0.858, 8.236], [10.924, 10.599, 0.981], [8.098, 0.989, 2.572], [1.257, 5.464, 0.833], [1.114, 4.425, 8.345], [5.187, 8.554, 2.005]], "Zr": [[4.247, 4.71, 10.585], [6.813, 6.68, 10.211], [9.406, 5.503, 4.715], [7.346, 9.958, 10.457], [2.842, 0.321, 0.654], [6.745, 5.441, 2.612], [7.57, 8.537, 4.117], [5.874, 1.783, 9.047], [9.618, 0.51, 5.315], [1.118, 7.926, 9.52]]}}, "structure_relaxed_by_dft": {"cubic_cell_side_angstrom": 10.934, "positions_angstrom": {"O": [[3.395, 7.98, 8.717], [3.973, 9.739, 1.438], [8.399, 1.769, 4.208], [3.831, 1.665, 1.505], [5.14, 3.076, 10.364], [8.159, 4.491, 3.587], [7.014, 3.059, 8.122], [6.287, 1.721, 2.467], [8.527, 5.499, 1.259], [4.123, 7.159, 2.829], [2.653, 2.073, 3.766], [6.342, 6.324, 4.464], [9.208, 7.122, 3.551], [1.561, 6.259, 7.955], [0.26, 0.296, 8.483], [8.511, 9.995, 8.515], [7.114, 7.531, 2.29], [0.051, 4.475, 4.363], [0.252, 4.632, 10.037], [8.2, 4.9, 9.926], [2.723, 4.636, 4.014], [5.087, 6.08, 9.23], [8.402, 10.279, 3.907], [10.761, 6.844, 0.405], [5.804, 5.596, 0.694], [10.227, 4.303, 7.457], [9.989, 6.988, 6.253], [3.315, 10.364, 4.669], [2.318, 1.126, 6.26], [2.286, 6.49, 10.601], [3.272, 0.871, 9.633], [8.348, 8.019, 10.882], [5.687, 10.126, 6.618], [0.365, 10.174, 4.926], [5.822, 9.304, 3.6], [3.41, 10.267, 7.593], [8.441, 2.553, 1.189], [9.475, 9.452, 6.324], [9.521, 10.728, 10.597], [9.977, 0.724, 2.254], [7.495, 7.863, 6.082], [7.492, 0.982, 9.686], [9.442, 2.747, 9.492], [7.331, 10.469, 1.393], [5.011, 5.004, 6.832], [4.573, 1.734, 7.427], [1.308, 9.451, 10.741], [5.836, 8.325, 0.168], [1.522, 2.571, 8.574], [10.806, 4.098, 1.495], [3.193, 6.516, 5.829], [1.018, 1.096, 0.313], [1.348, 7.741, 4.593], [2.728, 4.242, 0.971], [1.592, 10.653, 2.386], [1.178, 8.811, 7.497], [0.325, 1.725, 4.704], [1.789, 3.954, 6.478], [10.185, 8.991, 1.861], [7.659, 6.228, 8.068], [5.149, 4.158, 2.895], [6.804, 8.374, 8.785], [7.922, 4.796, 6.201], [5.455, 10.451, 9.474], [5.155, 7.501, 7.043], [9.087, 1.296, 7.047], [3.112, 4.603, 8.781], [1.446, 6.317, 2.503], [5.047, 1.621, 4.756], [10.077, 7.754, 8.794]], "Ta": [[0.261, 8.453, 5.975], [4.658, 2.39, 3.027], [6.405, 6.11, 6.329], [8.394, 4.257, 8.106], [4.898, 9.14, 8.147], [9.307, 7.393, 1.464], [9.33, 0.89, 8.865], [8.635, 8.249, 7.722], [1.481, 3.378, 4.794], [1.767, 0.314, 4.135], [9.364, 3.886, 0.323], [4.361, 0.447, 6.056], [2.704, 6.529, 3.974], [3.619, 6.217, 7.709], [2.036, 0.838, 8.164], [10.882, 10.605, 0.957], [8.072, 1.001, 2.494], [1.252, 5.392, 0.889], [1.05, 4.401, 8.311], [5.21, 8.523, 2.002]], "Zr": [[4.179, 4.75, 10.599], [6.804, 6.633, 10.151], [9.356, 5.452, 4.787], [7.318, 9.885, 10.398], [2.852, 0.276, 0.562], [6.743, 5.395, 2.612], [7.57, 8.495, 4.145], [5.669, 1.735, 9.09], [9.552, 0.531, 5.234], [1.15, 7.873, 9.491]]}}, "run_times": ["melt and quench on the learned potential PET-MAD-S 1.6 (with VASP's single points, to correct its pressure), 6 runs (97 to 100 atoms): 3,324 to 7,457 s each on 4 vCPUs (AMD EPYC, Intel Xeon).", "r²SCAN+rVV10 relaxation in VASP, 6 runs (97 to 100 atoms): 479 to 2,809 s each on 16 vCPUs (AMD EPYC, Intel Xeon).", "r²SCAN response to a field in VASP, 4 runs (100 atoms): 1,659 to 3,192 s each on 16 vCPUs (AMD EPYC).", "r²SCAN+rVV10 force constants in VASP, 4 runs (100 atoms): 676 to 943 s each on 16 vCPUs (AMD EPYC).", "r²SCAN+rVV10 elastic constants in VASP, 6 runs (97 to 100 atoms): 937 to 1,542 s each on 16 vCPUs (AMD EPYC, Intel Xeon).", "HSE06 levels in VASP, 4 runs (100 atoms): 219 to 404 s each on 16 vCPUs (AMD EPYC).", "r²SCAN optical spectrum in VASP, 4 runs (100 atoms): 920 to 1,114 s each on 16 vCPUs (AMD EPYC)."]}